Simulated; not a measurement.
{"formula": "Ba4OI6", "space_group": "P6_3mc", "property": "electric field gradients and quadrupole couplings", "method": {"name": "r²SCAN+rVV10", "program": "dft", "known_error": "In our tests on 74 crystals, 83 quadrupole couplings of various elements lay typically 10% from the measured ones, and within 25% four times in five, though small ones can be far off."}, "notes": ["The gradients are for atoms at rest. Vzz is the tensor's principal value of largest size. A coupling is the size of eQVzz/h, for the isotope's tabulated quadrupole moment Q (Stone, IAEA, INDC(NDS)-0833, 2021). A site's number counts its element's sites in the structure's order.", "Spin–orbit coupling is left out, which can move the gradients at and beside I. In our tests it moved some heavy elements' by next to nothing, and Bi's in Bi₂Se₃ by over half.", "The remaining notes are on the crystal's structure and ground state.", "The gap of a halide in r²SCAN+rVV10 is typically 25 to 35% too narrow, by our tests.", "With spin–orbit coupling a gap in r²SCAN+rVV10 is usually too narrow, so it needn't be nearer the real one than the gap without."], "caution": "Some of these results are doubtful; see the notes after them.", "values": {"sites": {"Ba1": {"Vzz_1e21_V_per_m2": -15.0, "asymmetry": 0.0, "isotope": "137Ba", "quadrupole_coupling_size_MHz": 85.5, "highest_NQR_line_MHz": 42.8}, "Ba2": {"Vzz_1e21_V_per_m2": -13.0, "asymmetry": 0.06, "isotope": "137Ba", "quadrupole_coupling_size_MHz": 74.2, "highest_NQR_line_MHz": 37.1}, "O": {"Vzz_1e21_V_per_m2": 0.5, "asymmetry": 0.0, "isotope": "17O", "quadrupole_coupling_size_MHz": 0.312, "highest_NQR_line_MHz": 0.094}, "I1": {"Vzz_1e21_V_per_m2": -4.62, "asymmetry": 0.83, "Vzz_axis": "at 61° to its shortest bond (to Ba)", "isotope": "127I", "quadrupole_coupling_size_MHz": 76.8, "highest_NQR_line_MHz": 20.9}, "I2": {"Vzz_1e21_V_per_m2": 8.61, "asymmetry": 0.79, "Vzz_axis": "at 39° to its shortest bond (to Ba)", "isotope": "127I", "quadrupole_coupling_size_MHz": 143, "highest_NQR_line_MHz": 39.2}}}, "structure": {"cell": {"a": 10.879, "c": 8.428}, "sites": [["Ba", "2b", "1/3", "2/3", 0], ["Ba", "6c", 0.2041, 0.7959, 0.393], ["O", "2b", "1/3", "2/3", 0.2989], ["I", "6c", 0.1363, 0.8637, 0.0083], ["I", "6c", 0.4679, 0.5321, 0.6966]], "relaxed_in": "r²SCAN+rVV10", "starting_structure": "a measured one from the Crystallography Open Database"}, "ground_state": {"method": "r²SCAN+rVV10", "program": "dft", "energy_above_hull_meV_per_atom": 0, "magnetic_order": "none"}, "notes_on_the_results": {"notes": ["By Löwdin's projections, I1's p orbital along the axis of Vzz holds 1.83 electrons, and the two across it 1.78 each on average; I2's p orbital along the axis of Vzz holds 1.74 electrons, and the two across it 1.80 each on average. These counts move charge from anions to cations, so they compare only between sites with like neighbours, and to about 0.03 electron. In our tests an imbalance of under 0.2 electron followed the gradient poorly.", "Where the asymmetry is near 1, Vzz's sign and axis say little.", "The remaining notes are on the crystal's structure and ground state.", "The ground state's band edges weren't searched for again with spin–orbit coupling, so its gap with that may be too wide."]}, "run_times": {"this_property": ["r²SCAN+rVV10 single point with electric field gradients (22 atoms, 80 k-points): 28 s on 16 vCPUs (AMD EPYC).", "r²SCAN+rVV10 single point (22 atoms, 80 k-points): 39 s on 16 vCPUs (AMD EPYC).", "Together these used 18 vCPU-minutes."]}}